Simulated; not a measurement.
{"formula": "ZrTi2Co3", "space_group": "P4/mmm", "property": "Bader charges", "method": {"name": "r²SCAN, with Bader's analysis of the density", "program": "our DFT code", "known_error": "In our tests on over 100 crystals, our DFT code's and VASP's mean charges of an element differed by 0.01 e in the median, and by about 0.3 e at most, in perchlorates, where our DFT code's match a calculation with all the electrons."}, "notes": ["A Bader charge is not an oxidation state: in a salt it's usually smaller, and in an alloy it also counts how the atoms share the space.", "Our own script averages the atoms' charges, and gives any maximum of the density on a bond between two like atoms of a non-metal or metalloid to those atoms.", "Electrons between the atoms, as in an electride, count as an atom's unless the density has a maximum there.", "The remaining notes are on the crystal's structure and ground state.", "r²SCAN puts the magnetic metals Cr, Fe and Co too low in energy beside many of their compounds, so one that has been made can seem unstable, most of all where that element is among its competing phases.", "r²SCAN can give a metal moments that are too large, or that the real one lacks, and can choose the wrong order."], "values": {"mean_charges_e": {"Zr": 1.27, "Ti": 1.32, "Co": -1.3}, "mean_basin_volumes_Å3": {"Zr": 14.2, "Ti": 10.0, "Co": 17.2}}, "structure": {"cell": {"a": 3.047, "c": 9.266}, "sites": [["Zr", "1a", 0, 0, 0], ["Ti", "2g", 0, 0, 0.3403], ["Co", "1d", 0.5, 0.5, 0.5], ["Co", "2h", 0.5, 0.5, 0.1892]], "relaxed_in": "r²SCAN", "starting_structure": "a calculated one from the Alexandria database"}, "ground_state": {"method": "r²SCAN", "program": "our DFT code", "energy_above_hull_meV_per_atom": 24, "magnetic_order": "ferromagnetic"}, "run_times": {"this_property": ["Our DFT code, r²SCAN single point with Bader charges (6 atoms, 1,024 k-points, spin-polarised): 70 s on 4 vCPUs (AMD EPYC)."]}}